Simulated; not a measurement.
{"formula": "Sc2Fe2CP2", "space_group": "C2/m", "property": "altermagnetism and spin splitting", "method": {"name": "r²SCAN", "program": "dft", "known_error": "Its classing of a given order agreed with a second analysis for all 137 antiferromagnets in our tests, so it is as sure as the calculated order and structure."}, "notes": ["In the calculated order, spins are opposed in half of the Fe–Fe pairs at 2.63 Å and in all at 3.52 Å. The real crystal's pattern can be another.", "The remaining notes are on the crystal's structure and ground state.", "r²SCAN puts the magnetic metals Cr, Fe and Co too low in energy beside many of their compounds, so one that has been made can seem unstable, most of all where that element is among its competing phases."], "caution": "The crystal's structure or ground state is in some doubt; see the notes after the results.", "structure": {"cell": {"a": 10.121, "b": 3.657, "c": 6.255, "beta": 127.63}, "sites": [["Sc", "4i", 0.4363, 0, 0.7004], ["Fe", "4i", 0.2026, 0, 0.0921], ["C", "2a", 0, 0, 0], ["P", "4i", 0.1626, 0, 0.6973]], "relaxed_in": "r²SCAN", "starting_structure": "a calculated one from the Alexandria database"}, "values": {"is_altermagnet": false, "largest_spin_moment_within_a_sphere_μB": 0.9}, "ground_state": {"method": "r²SCAN", "program": "dft", "energy_above_hull_meV_per_atom": 137, "magnetic_order": "antiferromagnetic"}, "notes_on_the_results": {"notes": ["It isn't an altermagnet, since a translation takes one spin's atoms to the other's, which makes the two spins' bands the same at every k-point. None of the orders that were searched is one.", "The remaining notes are on the crystal's structure and ground state.", "DFT often gives a metal weak moments that the real one lacks, so this one's may not be real."]}}